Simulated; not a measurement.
{"formula": "PbHClF2", "space_group": "P2_1/m", "property": "band gap", "method": {"name": "HSE06, without phonons or spin–orbit coupling, but for the values that name the coupling", "program": "dft", "known_error": "In our tests on ten halides of Tl or Pb, HSE06 without spin–orbit coupling missed the measured gap by 0.3 eV on average, either way."}, "notes": ["The change that spin–orbit coupling makes to the gap is from HSE06 made self-consistent with it.", "In our tests on five halides of Tl or Pb, HSE06's gap with the coupling was 0.4 to 1.0 eV narrower than the measured one.", "Coordinates of k are in the reciprocal axes of the conventional cell."], "structure": {"cell": {"a": 5.249, "b": 4.203, "c": 7.212, "beta": 102.99}, "sites": [["Pb", "2e", 0.1592, 0.25, 0.25], ["H", "2e", 0.3765, 0.25, 0.8732], ["Cl", "2e", 0.7312, 0.25, 0.4429], ["F", "2e", 0.1158, 0.25, 0.8836], ["F", "2e", 0.5688, 0.25, 0.8779]], "relaxed_in": "r²SCAN", "starting_structure": "a calculated one from the Alexandria database"}, "values": {"band_gap_eV": 5.21, "gap_type": "direct", "valence_top_at": "zone-boundary point k = (0, 0, 0.5)", "conduction_bottom_at": "zone-boundary point k = (0, 0, 0.5)", "least_direct_gap_eV": 5.21, "band_gap_with_spin_orbit_eV": 4.68, "least_direct_gap_with_spin_orbit_eV": 4.68}, "ground_state": {"method": "r²SCAN", "program": "dft", "energy_above_hull_meV_per_atom": 0, "band_gap_eV": 4.55, "band_gap_with_spin_orbit_eV": 4.01, "magnetic_order": "none"}, "notes_on_the_results": {"notes": ["The valence bands are as high at a point near k = (0, 0.22, 0.08), to within 0.01 eV."]}, "run_times": {"this_property": ["HSE06 single point with band energies, 2 runs (10 atoms): 10 s (24 k-points, bands at 2 k-points) and 15 s (36 k-points, bands at 8 k-points) on 16 vCPUs (Intel Xeon).", "HSE06+SOC single point with band energies (10 atoms, 24 k-points, bands at 2 k-points): 96 s on 16 vCPUs (Intel Xeon).", "Together these used 32 vCPU-minutes."]}}